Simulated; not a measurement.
{"formula": "MgZn2Mn3O8", "space_group": "P1", "property": "magnetic ordering temperature, exchange couplings and magnons", "method": {"name": "r²SCAN+U (U = 1.7 eV on Mn) fit to collinear orders' energies, with a classical Monte Carlo", "program": "The DFT code and UppASD 6.0.2", "known_error": "On oxides and fluorides with a U it was mostly too low, and came within a quarter of the measured ordering temperature for 7 of 9 in our first test but only 1 of 11 in a second, where it gave 0.1 to 2 times the measured one, and it was far too high for a ferromagnetic iodide."}, "notes": ["These values belong to the calculated collinear order, which may well not be the real one, and another order would have others.", "The couplings are from the energies of collinear orders, with the relaxed crystal held. 25 runs were made, in cells of up to 28 atoms. The k-meshes have 32 to 64 points.", "The model leaves out anisotropy, which can hold a collinear order against a small gain.", "The Curie–Weiss temperature is much rougher than an ordering temperature, and can have the wrong sign where couplings compete.", "A coupling's neighbours are the number of such pairs that an atom of its first site has, on average.", "With a U the couplings and magnons may still be too strong. Classical spins order too low, which can hide that in the temperature.", "An element's sites are numbered as they come in the structure.", "The remaining notes are on the crystal's structure and ground state.", "In our tests on oxides, the gap in r²SCAN with a U missed measured ones by 0.5 eV on average, and was about as often too wide as too narrow.", "r²SCAN+U can choose the wrong magnetic order, or give one to a crystal that really has none."], "caution": "Some of these results are doubtful; see the notes after them.", "values": {"neel_temperature_K": null, "mean_field_temperature_K": null, "curie_weiss_temperature_K": 62, "model_keeps_the_order": false, "magnon_bandwidth_meV": null, "mean_spins_with_what_they_induce_μB": {"Mn1": 4.0, "Mn2": 3.0, "Mn3": 4.0}, "chief_couplings": [{"pair": "Mn2–Mn3", "distance_Å": 2.89, "neighbours": 1, "spins": "opposed", "J_meV": -3.7}, {"pair": "Mn2–Mn3", "distance_Å": 2.99, "neighbours": 1, "spins": "parallel", "J_meV": 6.9}, {"pair": "Mn1–Mn2", "distance_Å": 2.93, "neighbours": 1, "spins": "parallel", "J_meV": 9.5}, {"pair": "Mn1–Mn2", "distance_Å": 3.1, "neighbours": 1, "spins": "parallel", "J_meV": 17.2}, {"pair": "Mn1–Mn2", "distance_Å": 5.29, "neighbours": 1, "spins": "parallel", "J_meV": -2.2}, {"pair": "Mn1–Mn3", "distance_Å": 2.99, "neighbours": 1, "spins": "parallel", "J_meV": 2.6}, {"pair": "Mn1–Mn3", "distance_Å": 3.02, "neighbours": 1, "spins": "opposed", "J_meV": -3.0}]}, "structure": {"cell": {"a": 5.072, "b": 5.503, "c": 5.897, "alpha": 63.13, "beta": 86.19, "gamma": 82.53}, "sites": [["Mg", "1a", 0, 0, 0], ["Zn", "1a", 0.4717, 0.2199, 0.6491], ["Zn", "1a", 0.5259, 0.7994, 0.3534], ["Mn", "1a", -0.0033, 0.7381, 0.718], ["Mn", "1a", 0.0041, 0.2722, 0.2707], ["Mn", "1a", 0.503, 0.5066, 0.0112], ["O", "1a", 0.133, 0.1105, 0.6086], ["O", "1a", 0.1679, 0.6066, 0.1221], ["O", "1a", 0.3014, 0.1216, 0.1416], ["O", "1a", 0.3533, 0.5757, 0.682], ["O", "1a", 0.6642, 0.4407, 0.3306], ["O", "1a", 0.7008, 0.8926, 0.8517], ["O", "1a", 0.8544, 0.3875, 0.9319], ["O", "1a", 0.861, 0.9374, 0.3553]], "relaxed_in": "r²SCAN+U (U = 1.7 eV on Mn)", "starting_structure": "a calculated one from the Materials Project"}, "ground_state": {"method": "r²SCAN+U", "program": "dft", "energy_above_hull_meV_per_atom": 98, "magnetic_order": "antiferromagnetic"}, "notes_on_the_results": {"notes": ["They are fitted to E = −Σ J e·e over pairs of unit vectors, so a positive J favours parallel spins. There are 16 couplings, out to 5.3 Å, which take in those of longer bonds. Of the couplings, 9 are too small to tell from none, and taken as none. The fit misses the energies by 0.68 meV per spin, where those energies span 24 meV per spin. With only 7 of the couplings it misses by 0.79, so the others may be standing in for something else, and the results are rough.", "All of one atom's couplings add up to: Mn1 +30.1, Mn2 +35.2, Mn3 +16.2 meV. In such a sum each counts as positive where it favours this order. In the model, parallel spins lie 4.5 meV per spin above this order, with the structure held.", "Cooled in UppASD, the model ends in another collinear order, 1.5 meV per spin below this order. That gain is 9.7% of the cooled state's energy. In that state the Mn1–Mn2 pairs at 5.29 Å that are parallel in this order have a mean cosine of −1.00.", "In a classical Monte Carlo (UppASD) the cooled state orders at 59 K, against 127 K in mean field. Since that state isn't the collinear order that was calculated, neither of its temperatures is given as a value.", "With the same couplings, quantum spins that all had one S would have mean-field and Curie–Weiss temperatures (S + 1)/S times as large as these classical ones. But the model's moments differ in size, and if the real spins do too, no such factor holds.", "The remaining notes are on the crystal's structure and ground state.", "Learned potentials relaxed some other structures of this formula and put them higher, and DFT didn't calculate them, so one may still be lower."]}, "run_times": {"this_property": ["r²SCAN+U single point, 21 runs (28 atoms, spin-polarised): from 9 s (32 k-points) to 21 s (36 k-points) on 16 vCPUs (AMD EPYC), summing to 5.7 min.", "r²SCAN+U single point, 4 runs (14 atoms, 64 k-points, spin-polarised): 29 to 31 s each on 4 vCPUs (AMD EPYC), summing to 2.0 min.", "UppASD, classical Heisenberg Monte Carlo temperature scan with the model's ground state (6 spins and 14 couplings per cell, supercells of some thousands of spins): 25 s on 16 vCPUs (AMD EPYC).", "Together these used 1.8 vCPU-hours."]}}